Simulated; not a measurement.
{"formula": "Rb2Li2NpSe4", "space_group": "C2/m", "property": "magnetic ordering temperature, exchange couplings and magnons", "method": {"name": "r²SCAN linear response, with a classical Monte Carlo", "program": "The DFT code and UppASD 6.0.2", "known_error": "Our tests had too few crystals with such spins to give its error."}, "notes": ["These values belong to the calculated collinear order, which may well not be the real one, and another order would have others.", "The spins are turned slightly, with all the electrons free to relax, and the energy is mapped on E = −Σ J e·e over pairs of unit vectors, so a positive J favours parallel spins.", "The response is on a k-mesh of 48 points, with 192 empty bands and a smearing of 0.05 eV.", "The Curie–Weiss temperature is much rougher than an ordering temperature, and can have the wrong sign where couplings compete.", "With the same couplings, quantum spins S would have mean-field and Curie–Weiss temperatures (S + 1)/S times as large as these classical ones.", "The remaining notes are on the crystal's structure and ground state.", "A partly filled 5f shell has several states in r²SCAN, and a calculation can end in one that is up to 0.1 eV per atom above the lowest, with another gap and another ranking of the magnetic orders.", "The ground state's moments on neptunium are the spins alone, without the orbital moments that spin–orbit coupling brings. The real moments on neptunium, and their order, may be quite different, or they may vanish.", "r²SCAN puts the filled 5f levels of neptunium too high and the empty ones too low, so the real gap may be much wider than r²SCAN's.", "With spin–orbit coupling a gap in r²SCAN+rVV10 is usually too narrow, so it needn't be nearer the real one than the gap without.", "r²SCAN+rVV10 can choose the wrong magnetic order, or give one to a crystal that really has none."], "caution": "Some of these results are doubtful; see the notes after them.", "values": {"neel_temperature_K": null}, "structure": {"cell": {"a": 15.427, "b": 4.256, "c": 7.903, "beta": 109.72}, "sites": [["Rb", "4i", 0.1377, 0, 0.5631], ["Li", "4i", 0.318, 0, 0.0125], ["Np", "2a", 0, 0, 0], ["Se", "4i", 0.1931, 0, 0.1663], ["Se", "4i", 0.483, 0, 0.2301]], "relaxed_in": "r²SCAN+rVV10", "starting_structure": "a calculated one from the Alexandria database"}, "ground_state": {"method": "r²SCAN+rVV10", "program": "dft", "energy_above_hull_meV_per_atom": 0, "magnetic_order": "antiferromagnetic"}, "notes_on_the_results": {"notes": ["Because of the f moments of Np, none of the figures below is given as a value.", "In this calculation it is an insulator. Its spins are Np 3.00 μB, with what they induce around them. Spin–orbit coupling is left out, and the functional describes the f moments of Np badly, so what follows may be far from the truth.", "The chief couplings in meV, each with the first atom's number of such neighbours and how their spins lie: Np–Np +2.55 (2 at 4.26 Å, opposed), −0.17 (2 at 7.90 Å, opposed), −0.10 (4 at 8.00 Å, half opposed), −0.45 (2 at 8.51 Å, parallel).", "All of one atom's couplings add up to: Np −5.50 meV. In such a sum each counts as positive where it favours this order. The model fades them out between 7 and 14 Å, and each sum is of the faded ones, though the chief couplings are given whole. In the model, parallel spins lie 4.6 meV per spin below this order, with the structure held.", "Cooled in UppASD, the model ends in another collinear order, 5.2 meV per spin below this order. In that state the Np–Np pairs at 4.26 Å that are opposed in this order have a mean cosine of +1.00, and the Np–Np pairs at 8.00 Å that are parallel in this order have a mean cosine of −1.00.", "In a classical Monte Carlo (UppASD) the cooled state orders at 7.1 K, against 19 K in mean field. That state isn't the collinear order that was calculated. Couplings from small turns may not hold so far from the calculated order, so they suggest only that turning some spins would lower it. The Curie–Weiss temperature is +14 K for these classical spins.", "In our tests this response put near neighbours' couplings up to about 4 meV too far in favour of the order that it started from. With couplings as weak as these, that can decide whether the order is stable, and raise its temperature and its magnons' energies and speeds."]}, "run_times": {"this_property": ["r²SCAN single point (18 atoms, 36 k-points, spin-polarised, light settings): 37 s on 16 vCPUs (Intel Xeon).", "r²SCAN single point with exchange couplings (18 atoms, 48 k-points, spin-polarised): 6.9 min on 32 vCPUs (Intel Xeon).", "UppASD, classical Heisenberg Monte Carlo temperature scan with the model's ground state (2 spins and 44 couplings per cell, supercells of some thousands of spins): 20 s on 16 vCPUs (Intel Xeon).", "Together these used 3.9 vCPU-hours."]}}